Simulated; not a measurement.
{"formula": "Ti4SnC2Bi", "space_group": "P-6m2", "property": "plasma frequency and Fermi velocity", "method": {"name": "r²SCAN", "program": "Our DFT code and BoltzTraP2 26.3.1", "known_error": "In our tests on 28 metals, its plasma frequencies missed the measured ones by 13% in the median and were mostly too high, most of all in the magnets Fe and FeSn, at 1.7 and 2.6 times the measured."}, "notes": ["BoltzTraP2 interpolated the bands from 320 irreducible k-points. The sums over the Fermi surface are at 300 K, without spin–orbit coupling. The plasma frequency is Drude's, unscreened. All electrons are taken to have one mean free path λ, which isn't calculated. Correlations that make electrons heavier are left out."], "values": {"plasma_frequency_eV": 4.82, "rms_fermi_velocity_1e5_m_per_s": 4.94, "resistivity_times_mean_free_path_1e-16_ohm_m2": 11.3, "lowest_plasma_frequency_eV": 1.9, "highest_plasma_frequency_eV": 5.75, "resistivity_times_mean_free_path_along_best_axis_1e-16_ohm_m2": 8.04, "resistivity_times_mean_free_path_along_worst_axis_1e-16_ohm_m2": 59.5}, "structure": {"cell": {"a": 3.225, "c": 13.702}, "sites": [["Ti", "2g", 0, 0, 0.3258], ["Ti", "2h", "1/3", "2/3", 0.1689], ["Sn", "1a", 0, 0, 0], ["C", "2i", "2/3", "1/3", 0.2487], ["Bi", "1d", "1/3", "2/3", 0.5]], "relaxed_in": "r²SCAN", "starting_structure": "a calculated one from the Open Quantum Materials Database"}, "ground_state": {"method": "r²SCAN", "program": "our DFT code", "energy_above_hull_meV_per_atom": 45, "magnetic_order": "none"}, "repeats": [{"of": "a sum over the Fermi surface", "report": ["Fermi surface at 300 K, on the structure that our DFT code relaxed, by BoltzTraP2 on VASP's bands in r²SCAN without spin–orbit coupling.", "The plasma frequency is 5.75 eV in the ab plane and 1.89 along c, with a root mean square of 4.82. The root-mean-square velocity is 4.93 × 10⁵ m/s. On its own k-mesh and at 300 K, this sum has 0.56 states per eV and atom at the Fermi level.", "With one mean free path for all electrons, the resistivity times that path is 8.04 × 10⁻¹⁶ Ω m² in the ab plane and 59.6 along c, with a harmonic mean of 11.3.", "Each run chooses its own uniform k-mesh, which here has 5,488 points, so part of any difference from another run may be the mesh's."], "run_times": {"this_calculation": ["BoltzTraP2, band interpolation and Boltzmann transport, 3 runs (8 atoms, 8 bands): from 6 s (132 irreducible k-points) to 9 s (72 irreducible k-points) on 4 vCPUs (AMD EPYC), summing to 22 s."]}}], "notes_on_the_results": {"notes": ["The plasma frequency is 5.75 eV in the ab plane and 1.90 along c, with a root mean square of 4.82. On their own k-mesh, these sums have 0.56 states per eV and atom at the Fermi level.", "The resistivity times λ is 8.04 × 10⁻¹⁶ Ω m² in the ab plane and 59.5 along c, with a harmonic mean of 11.3."]}, "run_times": {"this_property": ["Our DFT code, r²SCAN single point with band energies, 2 runs (8 atoms, 432 k-points): 19 s (bands at 72 k-points) and 24 s (bands at 132 k-points) on 4 vCPUs (AMD EPYC).", "Our DFT code, r²SCAN single point with band energies, 3 runs (8 atoms, 432 k-points, bands at 320 k-points): 10 to 19 s each on 16 vCPUs (AMD EPYC), summing to 45 s.", "BoltzTraP2, band interpolation and Boltzmann transport, 3 runs (8 atoms, 8 bands): from 5 s (72 irreducible k-points) to 7 s (320 irreducible k-points) on 4 vCPUs (AMD EPYC), summing to 17 s.", "Together these used 16 vCPU-minutes."]}}